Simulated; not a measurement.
{"formula": "NiSi64", "space_group": "R-3m", "property": "relaxed structure and formation energy", "method": {"name": "r²SCAN", "program": "dft", "known_error": "On alloys and other crystals with few anions or none in our tests, it missed measured formation enthalpies by 0.05 eV per atom and volumes by 1.5% on average. Its competing phases and elements may have used any of our builds. Put on one zero, their energies agreed within 0.13 meV per atom in nine of ten, but about one magnetic run in fifty ended in another state."}, "notes": ["A learned potential took the relaxation's first steps, and DFT finished it. No distortion of lower symmetry was looked for, except any that an order of spins or orbitals brings, so the crystal may be unstable against one.", "The hull is built from a list of measured and predicted phases of these elements, in the same method. Most of those were relaxed by a learned potential and then loosely by DFT, which in a few left the potential's cell as it was.", "In our tests the cohesive energies of 22 transition metals missed by 0.4 eV per atom on average, and a compound carries its elements' errors in proportion.", "A label such as Si1 counts that element's sites, in the structure's order.", "The formation energy is relative to ferromagnetic fcc Ni and diamond Si.", "Our list of phases has no other structure of this formula, so none was compared.", "In an intermetallic compound, boride, carbide or silicide of a transition metal, the gap in r²SCAN can be too wide as well as too narrow."], "caution": "Some of these results are doubtful; see the notes after them.", "values": {"formation_energy_eV_per_atom": 0.011, "energy_above_hull_meV_per_atom": 28, "cohesive_energy_eV_per_atom": 4.66, "band_gap_eV": 0.53, "density_g_per_cm3": 2.38, "volume_Å3_per_atom": 19.94, "magnetic_order": "none", "dimensions_of_bonding": 3, "is_polar": false, "nearest_neighbours_Å": {"Ni–Si": 2.31, "Si–Si": 2.34}, "neighbours": {"Ni": "6 Si at 2.31 Å", "Si1, Si2, Si3, Si4, Si5, Si7, Si8, Si9 and Si10": "4 Si at 2.34 to 2.37 Å [tetrahedron]", "Si6": "1 Ni at 2.31 Å and 4 Si (1 at 2.34, 1 at 2.36 and 2 at 2.42 Å)"}, "lowest_mixture_of_other_formulas": [{"formula": "Si", "share_of_atoms": 0.954}, {"formula": "NiSi2", "space_group": "Fm-3m", "share_of_atoms": 0.046, "formation_energy_eV_per_atom": -0.351, "structure_is_from": "the Materials Project"}], "energy_above_that_mixture_meV_per_atom": 28}, "structure": {"cell": {"a": 15.41, "c": 18.908}, "sites": [["Ni", "3a", 0, 0, 0], ["Si", "6c", 0, 0, 0.1865], ["Si", "6c", 0, 0, 0.3116], ["Si", "18h", 0.0832, 0.9168, 0.3539], ["Si", "18h", 0.0832, 0.9168, 0.4788], ["Si", "18h", 0.0839, 0.9161, 0.8535], ["Si", "18h", 0.0852, 0.9148, 0.978], ["Si", "18h", 0.1664, 0.8336, 0.6439], ["Si", "18h", 0.1665, 0.8335, 0.1473], ["Si", "36i", 0.0003, 0.2502, 0.687], ["Si", "36i", 0.0004, 0.2505, 0.8117]], "relaxed_in": "r²SCAN", "before_relaxation": {"source": "a calculated one from the Open Quantum Materials Database", "space_group": "R-3m", "cell": {"a": 15.477, "c": 18.966}, "sites": [["Ni", "3a", 0, 0, 0], ["Si", "6c", 0, 0, 0.1861], ["Si", "6c", 0, 0, 0.3114], ["Si", "18h", 0.0831, 0.9169, 0.3538], ["Si", "18h", 0.0831, 0.9169, 0.4788], ["Si", "18h", 0.0839, 0.9161, 0.8535], ["Si", "18h", 0.0854, 0.9146, 0.9781], ["Si", "18h", 0.1662, 0.8338, 0.6437], ["Si", "18h", 0.1666, 0.8334, 0.1477], ["Si", "36i", 0.0003, 0.2502, 0.6869], ["Si", "36i", 0.0005, 0.2505, 0.8116]]}}, "notes_on_the_results": {"notes": ["No moments survive from a start with parallel spins.", "Whether the band gap is direct is left open, since the calculated cell is nearly 32 copies of a smaller one, whose bands it folds together."]}, "run_times": {"relaxation_and_ground_state": ["The learned potential PET-OMat, first guess at the structure, which DFT may not use (65 atoms): 15 s on 4 vCPUs (AMD EPYC).", "r²SCAN single point, 2 runs (65 atoms, spin-polarised): 23 s (3×3×3 k-mesh) and 28 s (32 k-points) on 16 vCPUs (AMD EPYC).", "r²SCAN single point (65 atoms, 32 k-points): 52 s on 4 vCPUs (Intel Xeon Platinum 8488C).", "r²SCAN relaxation (65 atoms, 3×3×3 k-mesh, 4 steps): 4 s on one H100 GPU.", "r²SCAN single point with band energies, 2 runs (65 atoms, 3×3×3 k-mesh): 14 s (bands at 9 k-points) and 23 s (bands at 27 k-points) on 16 vCPUs (AMD EPYC).", "r²SCAN single point with band energies (65 atoms, 3×3×3 k-mesh, bands at 19 k-points): 98 s on 4 vCPUs (Intel Xeon Platinum 8124M).", "Together these used 34 vCPU-minutes and 4 s of an H100."]}}